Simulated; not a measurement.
{"title": "First ligand exchange, on AlN(10-10), with one NH₂ on each top Al and one H on each top N: Hf(NMe₂)₄ binds at N–H and loses NMe₂ as HNMe₂", "sort": "first ligand exchange", "process": "Steps of this sort occur in a precursor's half-cycle of atomic layer deposition. These molecules and this surface are one of many combinations that were calculated for comparison, and need not be a working process.", "equation": "N–H* + Hf(NMe₂)₄ → N–Hf(NMe₂)₃* + HNMe₂", "notation": "A star marks what is bound to the surface. NMe₂ is dimethylamido.", "surface": "AlN(10-10), with one NH₂ on each top Al and one H on each top N", "molecules": ["Hf(NMe₂)₄, tetrakis(dimethylamido)hafnium (TDMAH)", "HNMe₂, dimethylamine"], "series": [{"series": "on several surfaces: Hf(NMe₂)₄ binds at X–H and loses NMe₂ as HNMe₂", "what_changes": "the surface", "here": "AlN(10-10), with one NH₂ on each top Al and one H on each top N"}, {"series": "on AlN(10-10), with one NH₂ on each top Al and one H on each top N: M(NMe₂)₄ binds at N–H and loses NMe₂ as HNMe₂", "what_changes": "the central atom M", "here": "Hf"}, {"series": "on AlN(10-10), with one NH₂ on each top Al and one H on each top N: HfL₄ binds at N–H and loses L as HL", "what_changes": "the ligand L", "here": "NMe₂"}], "method": {"slab": "The slab was cut from the bulk crystal, with 4 bilayers and the same ending on its back. That and the lowest 2 bilayers are held. The best arrangements from annealing with the learned potential PET-MAD-S were at most 0.01 eV lower in DFT. The cell has r²SCAN+rVV10's own lattice constants. For this record DFT relaxed all but the 72 held atoms of the slab's 144 (Al₄₈N₆₀H₃₆), in a periodic cell of 10.56 by 9.95 Å at 118° (0.93 nm²) that is 32.5 Å high.", "dft": "Plane-wave PAW DFT in our DFT code, with a cutoff of 510 eV (around which the plane waves fade out), the Γ point alone, Gaussian smearing of 0.01 eV and a dipole correction. Each gas is one molecule in a box, at the same cutoff. Structures were converged on r²SCAN+rVV10's own forces, to 0.03 eV/Å unless a doubt says otherwise, by our optimiser, in which a learned potential only chooses the next point. Each energy is then a single point with a search for lower electronic states, magnetic ones included. The values in HSE06-D3(BJ), rev-vdW-DF2, RPBE and ωB97M-V are such single points on r²SCAN+rVV10's structures, and not those methods' own minima or saddles. RPBE has no dispersion term, so can put a state that dispersion binds, as it does a large adsorbed molecule, far too high.", "search": "Paths were searched with the potential PET-MAD (PET-MAD-S 1.6, learned from r²SCAN without spin), with D3(BJ) added. From 28 choices of reacting atoms it relaxed 211 poses with the bonds half made, tried to climb from 32 of them to saddles, and drove the bonds from 20 other starts, and found 36 paths, repeats included. The choices were of these sorts: at an NH₂ bonded to one Al, with that group's own hydrogen; at an NH bonded to three Al, with that group's own hydrogen; at an NH₂ bonded to one Al, with the proton of a neighbour, an NH₂ bonded to one Al; at an NH bonded to three Al, with the proton of a neighbour, an NH₂ bonded to one Al; at an NH₂ bonded to one Al, with the proton of a neighbour, an NH bonded to three Al; at an NH bonded to three Al, with the proton of a neighbour, an NH bonded to three Al; at an NH bonded to three Al, with that group's own hydrogen, from a start that also touches an NH₂ bonded to one Al; at an NH₂ bonded to one Al, with that group's own hydrogen, from a start that also touches an NH bonded to three Al; and 2 more. A second learned potential made 177 further searches for saddles and relaxed 200 poses of the adsorbed gas. The path that is given began as the second potential's proposal. 9 of the lowest paths were then tried in DFT. The record gives one that runs downhill from the gas if there is one, and otherwise the lowest, preferring those without side reactions. Each saddle has a negative curvature in DFT, and was followed down on both sides. A lower path, or another reaction altogether, may exist. Any barrier between the gas and the path's start wasn't searched for in DFT.", "zero_point_terms": "They are harmonic, from the vibrations of 15 atoms at and around the reacting bonds, with all the others held. Each is for r²SCAN+rVV10's own states, and needn't suit a method whose value is between others. None is given for a value whose free molecule isn't wholly among those atoms.", "warnings": "The optimiser's points go through the program's interface for dynamics, which can warn of a trajectory's energy whenever the search jumps to an unrelated structure. A real change of electronic state at a given structure shows against its single point, and is then listed as a doubt."}, "known_errors": ["This sort of step missed our check against measurements. Against 4 measured apparent activation energies, of silanes with silica's OH and of water with Al–CH₃, with zero-point terms added, r²SCAN+rVV10 was off by 0.27 eV on average (31% of their mean size), and too low in 2. On the same structures the error was 0.26 eV (30%) in HSE06-D3(BJ), 0.28 eV (33%) in rev-vdW-DF2, 0.48 eV (56%) in RPBE. Of 5 differences over 0.3 eV between those cases, r²SCAN+rVV10 had the right sign in 3, and was off by 0.45 eV (55%) on average. One reference was measured in supercritical CO₂, and one is our slope through two measured rates. No barrier of a metal precursor, or on a nitride, was checked. As a rough test of energies, one molecule's ligand exchanges in r²SCAN+rVV10 released this share of a whole cycle's measured heat, which includes the film's condensation: 72% for Al₂O₃.", "In 97 random steps of this kind, searched with one potential, a second search with twice the tries found a path more than 0.1 eV lower, or one with no barrier, in 16, where barriers averaged 0.9 eV. Three slower ones hadn't ended, and neither search can find a mechanism that wasn't among its routes.", "On our structures, mostly of non-metals, VASP's single points repeated 133 of r²SCAN+rVV10's barriers to 0.008 eV on average (1% of their mean size), and 159 reaction energies to 0.012 eV (1%). A finer k-mesh moved such values by under 0.01 eV on average (under 1%), and by 0.17 eV at most.", "Energies are electronic ones, extrapolated to no smearing, with no zero-point, thermal or entropy terms and no spin–orbit coupling. They hold for this slab and coverage, and the slab's size wasn't varied for this case."], "doubts": ["Some of these results are doubtful; see the notes after them."], "reacting_bonds": {"site_and_mechanism": "at an NH₂ bonded to one Al, with that group's own hydrogen, from a start that also touches an NH₂ bonded to one Al", "bonds_to_form": ["H111–N156", "Hf145–N109"], "bonds_to_break": ["N109–H111"], "pairs_that_the_search_drew_together": ["Hf145–N103"], "bonds_free_to_break_or_stay": ["Hf145–N156"]}, "outcome": "One saddle was found on the path.", "values": [{"quantity": "barrier", "definition": "The energy of the saddle less that of the adsorbed complex. The path itself starts 0.42 eV above the latter, and no barrier between those two was calculated.", "eV": {"r²SCAN+rVV10": 0.71, "HSE06-D3(BJ)": 0.73, "rev-vdW-DF2": 0.79, "RPBE": 1.3, "ωB97M-V": 0.69}, "agreement": "The slab's 4 methods with dispersion span 0.10 eV, or 14% of r²SCAN+rVV10's value.", "zero_point_term_to_add_eV": {"r²SCAN+rVV10": -0.13}}, {"quantity": "saddle's energy from the gas", "definition": "The energy of the saddle less that of the reactants apart. It's negative where the saddle lies below the gas's level.", "eV": {"r²SCAN+rVV10": -0.38, "HSE06-D3(BJ)": -0.41, "rev-vdW-DF2": -0.03, "RPBE": 2.53, "ωB97M-V": -0.48}, "agreement": "The slab's 4 methods with dispersion agree on the sign, and span 0.45 eV, or 118% of r²SCAN+rVV10's value. RPBE, without dispersion, has the opposite sign to r²SCAN+rVV10."}, {"quantity": "reverse barrier", "definition": "The energy of the saddle less that of the path's end.", "eV": {"r²SCAN+rVV10": 0.82, "HSE06-D3(BJ)": 0.84, "rev-vdW-DF2": 0.81, "RPBE": 1.04, "ωB97M-V": 0.98}, "agreement": "The slab's 4 methods with dispersion span 0.17 eV, or 21% of r²SCAN+rVV10's value.", "zero_point_term_to_add_eV": {"r²SCAN+rVV10": -0.15}}, {"quantity": "largest rise", "definition": "Each method's own largest rise from one state to a later one, between the reactants and the products, among the states that it calculated. In r²SCAN+rVV10 it's from the adsorbed complex to the saddle.", "eV": {"r²SCAN+rVV10": 0.71, "HSE06-D3(BJ)": 0.73, "rev-vdW-DF2": 0.79, "RPBE": 2.53, "ωB97M-V": 0.69}, "agreement": "The slab's 4 methods with dispersion span 0.10 eV, or 14% of r²SCAN+rVV10's value.", "zero_point_term_to_add_eV": {"r²SCAN+rVV10": -0.13}}, {"quantity": "adsorption energy", "definition": "The energy of the adsorbed complex less that of the reactants apart. It's negative where the gas binds, before it reacts. Only places near the reacting sites were searched.", "eV": {"r²SCAN+rVV10": -1.09, "HSE06-D3(BJ)": -1.14, "rev-vdW-DF2": -0.82, "RPBE": 1.23, "ωB97M-V": -1.17}, "agreement": "The slab's 4 methods with dispersion agree on the sign, and span 0.35 eV, or 32% of r²SCAN+rVV10's value. RPBE, without dispersion, has the opposite sign to r²SCAN+rVV10."}, {"quantity": "reaction energy", "definition": "The energy of the products apart less that of the reactants apart. It's negative where the step releases energy. The surface after was relaxed from this path's end, and may not be in its lowest form.", "eV": {"r²SCAN+rVV10": -0.8, "HSE06-D3(BJ)": -0.95, "rev-vdW-DF2": -0.56, "RPBE": 0.73, "ωB97M-V": -0.96}, "agreement": "The slab's 4 methods with dispersion agree on the sign, and span 0.40 eV, or 50% of r²SCAN+rVV10's value. RPBE, without dispersion, has the opposite sign to r²SCAN+rVV10."}, {"quantity": "reaction energy to the lowest product found", "definition": "The same equation's energy, to the lowest product of a separate search over sites and conformers, which a learned potential proposed and DFT relaxed. No path to that product was calculated. This case's series take this value. Its route or site, before it relaxed: at an NH₂ bonded to one Al, with the proton of a neighbour, an NH₂ bonded to one Al. In it N103 is bonded to H105, Al87 and Hf145; H104 is bonded to N109; N109 is bonded to H104, H110, Al89 and Hf145; Hf145 is bonded to N165, N174, N103, N156 and N109.", "eV": {"r²SCAN+rVV10": -0.89, "HSE06-D3(BJ)": -1.07, "rev-vdW-DF2": -0.67, "RPBE": 0.56, "ωB97M-V": -1.04}, "agreement": "The slab's 4 methods with dispersion agree on the sign, and span 0.40 eV, or 45% of r²SCAN+rVV10's value. RPBE, without dispersion, has the opposite sign to r²SCAN+rVV10."}, {"quantity": "reaction energy before anything leaves", "definition": "The energy of the path's end less that of the reactants apart.", "eV": {"r²SCAN+rVV10": -1.2, "HSE06-D3(BJ)": -1.25, "rev-vdW-DF2": -0.84, "RPBE": 1.49, "ωB97M-V": -1.45}, "agreement": "The slab's 4 methods with dispersion agree on the sign, and span 0.61 eV, or 51% of r²SCAN+rVV10's value. RPBE, without dispersion, has the opposite sign to r²SCAN+rVV10."}, {"quantity": "desorption energy of what leaves", "definition": "The energy of the products apart less that of the path's end. It includes the surface's relaxation afterwards, and no barrier to it was searched for.", "eV": {"r²SCAN+rVV10": 0.4, "HSE06-D3(BJ)": 0.3, "rev-vdW-DF2": 0.28, "RPBE": -0.76, "ωB97M-V": 0.5}, "agreement": "The slab's 4 methods with dispersion agree on the sign, and span 0.22 eV, or 55% of r²SCAN+rVV10's value. RPBE, without dispersion, has the opposite sign to r²SCAN+rVV10."}], "rate_constants": {"about": "log₁₀ of rates in s⁻¹ over one saddle at one site, by harmonic transition-state theory. Each takes its method's energies, and r²SCAN+rVV10's quantum vibrations of the atoms that the zero-point terms cover, with those under 50 cm⁻¹ raised to that. The spread is that of the methods with dispersion. It isn't the whole error, since tunnelling, other paths, anharmonic motion and the other atoms' entropy are left out. None is given where a barrier is too low for the theory, or from a molecule that the method binds by under 3kT. They haven't been checked against measurements, and aren't rates of growth or etching.", "tables": [{"of": "From the adsorbed complex over the saddle. The molecule can desorb instead, so this doesn't rank gases by how readily they react.", "rates": [{"celsius": 100, "log10_per_second": {"r²SCAN+rVV10": 4.8, "HSE06-D3(BJ)": 4.5, "rev-vdW-DF2": 3.7, "RPBE": null, "ωB97M-V": 5.0}, "spread_in_decades": 1.3}, {"celsius": 200, "log10_per_second": {"r²SCAN+rVV10": 6.5, "HSE06-D3(BJ)": 6.2, "rev-vdW-DF2": 5.6, "RPBE": null, "ωB97M-V": 6.7}, "spread_in_decades": 1.1}, {"celsius": 300, "log10_per_second": {"r²SCAN+rVV10": 7.6, "HSE06-D3(BJ)": 7.4, "rev-vdW-DF2": 6.9, "RPBE": null, "ωB97M-V": 7.7}, "spread_in_decades": 0.8}, {"celsius": 400, "log10_per_second": {"r²SCAN+rVV10": 8.4, "HSE06-D3(BJ)": 8.2, "rev-vdW-DF2": 7.8, "RPBE": null, "ωB97M-V": 8.5}, "spread_in_decades": 0.7}]}, {"of": "Backwards from the path's end over the saddle. The molecule can desorb instead, so this doesn't rank gases by how readily they react.", "rates": [{"celsius": 100, "log10_per_second": {"r²SCAN+rVV10": 3.7, "HSE06-D3(BJ)": 3.4, "rev-vdW-DF2": 3.8, "RPBE": null, "ωB97M-V": 1.6}, "spread_in_decades": 2.2}, {"celsius": 200, "log10_per_second": {"r²SCAN+rVV10": 5.7, "HSE06-D3(BJ)": 5.4, "rev-vdW-DF2": 5.8, "RPBE": null, "ωB97M-V": 4.0}, "spread_in_decades": 1.8}, {"celsius": 300, "log10_per_second": {"r²SCAN+rVV10": 6.9, "HSE06-D3(BJ)": 6.8, "rev-vdW-DF2": 7.0, "RPBE": null, "ωB97M-V": 5.6}, "spread_in_decades": 1.4}, {"celsius": 400, "log10_per_second": {"r²SCAN+rVV10": 7.9, "HSE06-D3(BJ)": 7.7, "rev-vdW-DF2": 7.9, "RPBE": null, "ωB97M-V": 6.7}, "spread_in_decades": 1.2}]}]}, "states": {"about": "All of these are r²SCAN+rVV10's, unless a key names another method. An atom's number is its place in the cell, and a bonded neighbour is any atom within about 1.3 times the sum of the covalent radii, which at a saddle can be a mere contact. Energies count from the surface before the step, with any arriving gas far away. An imaginary wavenumber is from DFT's curvature along a direction that the optimiser's model gave, so its size is a lower limit. Stiff vibrations are the harmonic ones above 1300 cm⁻¹, of the atoms around the reacting bonds alone. A slab's gap and edges are those of the whole thin slab at its k-points, surface states and underside included, so they aren't the material's own. Where a molecule has no bound empty level, its LUMO is a state of its box. The dipole is the whole cell's, and is positive where its positive end is on top.", "in_order": [{"state": "the surface before the step", "is": "a minimum", "lengths_Å": {"N109–H111": 1.01}, "stiff_vibrations_per_cm": [1571, 1588, 3470, 3480, 3580, 3583], "bonded_neighbours_Å": {"N103": "H105 1.01, H104 1.02, Al87 1.83", "N109": "H111 1.01, H110 1.01, Al89 1.83", "H111": "N109 1.01"}, "bader_charges_e": {"N103": -1.55, "N109": -1.55, "H111": 0.35}, "gap_eV": {"r²SCAN+rVV10": 4.15, "HSE06-D3(BJ)": 4.92}, "band_edges_from_the_vacuum_eV": {"r²SCAN+rVV10": {"highest_filled": -5.27, "lowest_empty": -1.12}, "HSE06-D3(BJ)": {"highest_filled": -5.93, "lowest_empty": -1.01}}, "dipole_e_Å": 0.0}, {"state": "the arriving gas", "is": "a molecule of HfC₈H₂₄N₄", "lengths_Å": {"Hf145–N156": 2.03}, "bonded_neighbours_Å": {"Hf145": "N174 2.03, N147 2.03, N156 2.03, N165 2.04", "N156": "C155 1.44, C157 1.45, Hf145 2.03"}, "bader_charges_e": {"Hf145": 2.4, "N156": -1.27}, "homo_lumo_gap_eV": {"r²SCAN+rVV10": 4.44, "HSE06-D3(BJ)": 4.79}}, {"state": "the adsorbed complex", "is": "a minimum off the path, the lowest that was found with the gas whole, which may lie at another site", "energy_eV": -1.09, "lengths_Å": {"Hf145–N156": 2.04, "Hf145–N103": 2.64, "Hf145–H105": 2.71}, "stiff_vibrations_per_cm": [1531, 1599, 3381, 3389, 3467, 3483], "bonded_neighbours_Å": {"N103": "H105 1.02, H104 1.02, Al87 1.88, Hf145 2.64", "H105": "N103 1.02", "Hf145": "N156 2.04, N147 2.04, N165 2.06, N174 2.08, N103 2.64", "N156": "C157 1.44, C155 1.44, Hf145 2.04"}, "bader_charges_e": {"N103": -1.53, "H105": 0.36, "Hf145": 2.43, "N156": -1.25, "sum over the atoms from the gas": -0.02}, "gap_eV": {"r²SCAN+rVV10": 2.85, "HSE06-D3(BJ)": 3.52}, "dipole_e_Å": -0.35}, {"state": "the path's start", "is": "a minimum", "energy_eV": -0.67, "lengths_Å": {"H111–N156": 1.98, "Hf145–N109": 2.51, "N109–H111": 1.02, "Hf145–N103": 2.39, "Hf145–N156": 2.26}}, {"state": "the saddle", "is": "a saddle", "energy_eV": -0.38, "lengths_Å": {"H111–N156": 1.33, "Hf145–N109": 2.33, "N109–H111": 1.27, "Hf145–N103": 2.39, "Hf145–N156": 2.41}, "angles_deg": {"N109–H111–N156": 150, "Hf145–N156–H111": 69, "H111–N109–Hf145": 73, "N156–Hf145–N109": 64}, "imaginary_wavenumber_per_cm": 1118, "stiff_vibrations_per_cm": [1487, 1562, 1675, 3344, 3442, 3477], "bonded_neighbours_Å": {"N103": "H104 1.02, H105 1.03, Al87 1.89, Hf145 2.39", "N109": "H110 1.02, H111 1.27, Al89 1.83, Hf145 2.33", "H111": "N109 1.27, N156 1.33, Hf145 2.31", "Hf145": "N165 2.06, N174 2.07, N147 2.16, N109 2.33, N103 2.39, N156 2.41, H111 2.31", "N156": "H111 1.33, C157 1.44, C155 1.45, Hf145 2.41"}, "bader_charges_e": {"N103": -1.51, "N109": -1.7, "H111": 0.47, "Hf145": 2.52, "N156": -1.23}, "gap_eV": {"r²SCAN+rVV10": 2.48, "HSE06-D3(BJ)": 3.14}, "dipole_e_Å": -0.36}, {"state": "the path's end", "is": "a minimum", "energy_eV": -1.2, "lengths_Å": {"H111–N156": 1.02, "Hf145–N109": 2.13, "N109–H111": 3.27, "Hf145–N103": 2.42, "Hf145–N156": 2.76}, "stiff_vibrations_per_cm": [1443, 1519, 3405, 3424, 3498, 3504], "bonded_neighbours_Å": {"N103": "H104 1.02, H105 1.02, Al87 1.86, Hf145 2.42", "N109": "H110 1.02, Al89 1.81, Hf145 2.13", "H111": "N156 1.02", "Hf145": "N165 2.08, N174 2.10, N109 2.13, N147 2.14, N103 2.42, N156 2.76", "N156": "H111 1.02, C155 1.47, C157 1.47, Hf145 2.76"}, "bader_charges_e": {"N103": -1.51, "N109": -1.76, "H111": 0.35, "Hf145": 2.51, "N156": -1.05}, "gap_eV": {"r²SCAN+rVV10": 2.77, "HSE06-D3(BJ)": 3.44}, "dipole_e_Å": -0.22}, {"state": "the surface after the step", "is": "a minimum", "lengths_Å": {"Hf145–N109": 2.08, "Hf145–N103": 2.43}, "stiff_vibrations_per_cm": [1545, 3369, 3481, 3497], "bonded_neighbours_Å": {"N103": "H104 1.02, H105 1.02, Al87 1.87, Hf145 2.43", "N109": "H110 1.02, Al89 1.81, Hf145 2.08", "Hf145": "N174 2.03, N165 2.08, N109 2.08, N147 2.14, N103 2.43"}, "bader_charges_e": {"N103": -1.53, "N109": -1.77, "Hf145": 2.47}, "gap_eV": {"r²SCAN+rVV10": 3.07, "HSE06-D3(BJ)": 3.76}, "band_edges_from_the_vacuum_eV": {"r²SCAN+rVV10": {"highest_filled": -4.67, "lowest_empty": -1.61}, "HSE06-D3(BJ)": {"highest_filled": -5.27, "lowest_empty": -1.51}}, "dipole_e_Å": -0.26}, {"state": "the leaving gas", "is": "a molecule of C₂H₇N", "lengths_Å": {"H111–N156": 1.01}, "stiff_vibrations_per_cm": [1477, 3516], "bonded_neighbours_Å": {"H111": "N156 1.01", "N156": "H111 1.01, C155 1.45, C157 1.45"}, "bader_charges_e": {"H111": 0.34, "N156": -1.03}, "homo_lumo_gap_eV": {"r²SCAN+rVV10": 5.15, "HSE06-D3(BJ)": 5.61}}]}, "structures": {"about": "Positions in Å of the reacting groups and the atoms that hold them, with the vacuum along +z. The slab is periodic in its plane, so two bonded atoms may be printed a cell apart. The minima and saddles are r²SCAN+rVV10's.", "the path's start": "Al87 0.63 8.75 17.56; Al89 3.30 10.26 17.51; N103 0.99 8.23 19.34; H104 1.89 7.76 19.42; H105 0.28 7.55 19.63; N109 3.28 10.01 19.33; H110 3.78 10.78 19.79; H111 3.73 9.15 19.66; Hf145 1.76 9.44 21.25; C146 -0.27 11.58 21.95; N147 -0.06 10.64 20.85; C148 -1.26 9.83 20.75; H149 0.53 12.31 22.02; H150 -1.22 12.13 21.82; H151 -0.35 11.08 22.93; H152 -2.17 10.45 20.75; H153 -1.37 9.12 21.59; H154 -1.27 9.25 19.82; C155 4.73 8.20 21.54; N156 3.38 7.86 21.12; C157 3.11 6.52 21.60; H158 5.49 7.56 21.04; H159 4.98 9.24 21.32; H160 4.88 8.06 22.62; H161 2.16 6.14 21.22; H162 3.05 6.47 22.71; H163 3.90 5.82 21.30; C164 3.59 10.65 23.39; N165 2.85 10.91 22.18; C166 3.11 12.24 21.68; H167 3.45 9.62 23.73; H168 3.28 11.32 24.21; H169 4.67 10.81 23.24; H170 2.52 12.45 20.78; H171 2.85 13.02 22.42; H172 4.18 12.39 21.44; C173 0.11 7.16 22.66; N174 0.82 8.42 22.78; C175 0.77 8.88 24.15; H176 0.06 6.82 21.63; H177 0.60 6.36 23.25; H178 -0.92 7.25 23.03; H179 1.23 9.86 24.26; H180 -0.26 8.95 24.52; H181 1.30 8.19 24.83", "the saddle": "Al87 0.62 8.76 17.54; Al89 3.30 10.24 17.56; N103 0.96 8.32 19.34; H104 1.81 7.76 19.38; H105 0.21 7.71 19.69; N109 3.28 9.95 19.36; H110 3.85 10.68 19.78; H111 3.67 8.90 19.97; Hf145 1.82 9.63 21.15; C146 -0.14 11.91 22.00; N147 0.01 10.81 21.06; C148 -1.23 10.04 21.02; H149 0.71 12.60 21.95; H150 -1.06 12.49 21.80; H151 -0.23 11.58 23.05; H152 -2.11 10.70 21.06; H153 -1.32 9.32 21.85; H154 -1.30 9.47 20.09; C155 4.98 8.59 21.73; N156 3.75 8.18 21.08; C157 3.56 6.76 21.28; H158 5.86 8.06 21.32; H159 5.13 9.66 21.62; H160 4.96 8.38 22.81; H161 2.66 6.42 20.76; H162 3.39 6.52 22.35; H163 4.41 6.17 20.94; C164 3.40 10.84 23.57; N165 2.90 11.03 22.23; C166 3.30 12.31 21.71; H167 3.19 9.83 23.93; H168 2.94 11.55 24.28; H169 4.49 10.99 23.62; H170 2.86 12.49 20.72; H171 2.98 13.14 22.36; H172 4.40 12.39 21.61; C173 0.50 6.87 22.36; N174 0.95 8.24 22.41; C175 0.61 8.83 23.69; H176 0.65 6.43 21.37; H177 1.00 6.23 23.09; H178 -0.59 6.81 22.57; H179 0.89 9.88 23.73; H180 -0.47 8.78 23.89; H181 1.12 8.32 24.53", "the path's end": "Al87 0.63 8.76 17.51; Al89 3.33 10.21 17.59; N103 1.06 8.35 19.28; H104 1.89 7.77 19.27; H105 0.31 7.80 19.71; N109 3.47 9.70 19.32; H110 4.40 9.91 19.67; H111 4.27 6.97 20.94; Hf145 2.26 9.49 21.05; C146 0.53 11.94 22.02; N147 0.54 10.75 21.18; C148 -0.79 10.16 21.21; H149 1.47 12.48 21.95; H150 -0.28 12.63 21.74; H151 0.36 11.70 23.09; H152 -1.55 10.85 20.82; H153 -1.11 9.91 22.24; H154 -0.84 9.25 20.62; C155 5.69 8.38 21.22; N156 4.38 7.79 21.54; C157 4.40 7.35 22.94; H158 6.52 7.74 21.56; H159 5.79 8.53 20.14; H160 5.77 9.35 21.71; H161 3.43 6.94 23.21; H162 4.60 8.21 23.57; H163 5.19 6.60 23.12; C164 3.39 10.71 23.68; N165 3.38 10.77 22.23; C166 4.04 11.98 21.78; H167 2.89 9.81 24.03; H168 2.89 11.58 24.13; H169 4.42 10.69 24.08; H170 3.95 12.08 20.70; H171 3.60 12.88 22.23; H172 5.11 12.00 22.05; C173 1.38 6.51 21.82; N174 1.45 7.90 22.16; C175 0.69 8.16 23.36; H176 2.05 6.27 20.98; H177 1.67 5.84 22.65; H178 0.36 6.19 21.52; H179 0.65 9.24 23.57; H180 -0.35 7.80 23.29; H181 1.14 7.67 24.24"}, "notes_on_the_results": {"doubts": ["The path's start lies 0.42 eV above the adsorbed complex. No path up to it was converged, so a higher saddle may lie there. Or a much easier way may start from that complex.", "In the saddle the molecule comes within 2.7 Å of its periodic image, so the values are those of a crowded layer."]}, "run_times": ["search for the step's paths with the learned potential PET-MAD and D3(BJ) (181 atoms): 14,201 s on 16 vCPUs (AMD EPYC).", "first guesses at the step's saddles with the learned potential PET-MAD and D3(BJ) (181 atoms): 773 s on 16 vCPUs (AMD EPYC).", "searches for saddles and their ends with a learned potential, and not DFT, 3 runs (181 atoms): 37 to 372 s each on one shared H100.", "turning groups about their bonds, with no energies: 3 s on 4 vCPUs (AMD EPYC).", "relaxations with a learned potential, and not DFT, 2 runs (171 to 181 atoms): 54 to 65 s each on one shared H100.", "checks of the proposed structures with the learned potential PET-MAD and D3(BJ), 2 runs (181 atoms): 85 to 1,802 s each on 8 vCPUs (AMD EPYC).", "r²SCAN+rVV10 relaxation in our DFT code, with the learned potential PET-MAD choosing the steps, 11 runs (144 to 181 atoms): 61 to 198 s each on 16 vCPUs (AMD EPYC).", "r²SCAN+rVV10 single point in our DFT code, with a search for lower electronic states, 14 runs (144 to 181 atoms): 58 to 132 s each on 16 vCPUs (AMD EPYC).", "r²SCAN+rVV10 relaxation of a molecule in our DFT code, with the learned potential PET-MAD choosing the steps (37 atoms): 147 s on 16 vCPUs (AMD EPYC).", "r²SCAN+rVV10 single point of a molecule in our DFT code, with a search for lower electronic states (37 atoms): 45 s on 16 vCPUs (AMD EPYC).", "r²SCAN+rVV10 search for saddles and their ends in our DFT code, with the learned potential PET-MAD choosing the steps (181 atoms): 2,221 s on 16 vCPUs (AMD EPYC).", "search for the lowest product with the learned potential PET-MAD and D3(BJ) (181 atoms): 1,346 s on 16 vCPUs (AMD EPYC).", "r²SCAN+rVV10 relaxation of a molecule in our DFT code, with the learned potential PET-MAD choosing the steps, 2 runs (10 atoms): 27 to 45 s each on 8 vCPUs (AMD EPYC).", "r²SCAN+rVV10 single point of a molecule in our DFT code, with a search for lower electronic states, 2 runs (10 atoms): 24 to 39 s each on 8 vCPUs (AMD EPYC).", "rev-vdW-DF2 single point in our DFT code, with a search for lower electronic states, 2 runs (144 to 171 atoms): 39 to 56 s each on 16 vCPUs (AMD EPYC).", "RPBE single point in our DFT code, with a search for lower electronic states, 2 runs (144 to 171 atoms): 25 to 34 s each on 16 vCPUs (AMD EPYC).", "HSE06-D3(BJ) single point in our DFT code, with a search for lower electronic states, 2 runs (144 to 171 atoms): 16 to 19 s each on one H200.", "ωB97M-V single point in our DFT code, with a search for lower electronic states, 2 runs (144 to 171 atoms): 25 to 34 s each on one H200.", "rev-vdW-DF2 single point of a molecule in our DFT code, with a search for lower electronic states (37 atoms): 27 s on 16 vCPUs (AMD EPYC).", "RPBE single point of a molecule in our DFT code, with a search for lower electronic states (37 atoms): 30 s on 16 vCPUs (Intel Xeon).", "HSE06-D3(BJ) single point of a molecule in our DFT code, with a search for lower electronic states (37 atoms): 12 s on one H200.", "ωB97M-V single point of a molecule in our DFT code, with a search for lower electronic states (37 atoms): 19 s on one H200.", "rev-vdW-DF2 single point of a molecule in our DFT code, with a search for lower electronic states (10 atoms): 24 s on 8 vCPUs (AMD EPYC).", "RPBE single point of a molecule in our DFT code, with a search for lower electronic states (10 atoms): 21 s on 8 vCPUs (AMD EPYC).", "HSE06-D3(BJ) single point of a molecule in our DFT code, with a search for lower electronic states (10 atoms): 24 s on 8 vCPUs (AMD EPYC).", "ωB97M-V single point of a molecule in our DFT code, with a search for lower electronic states (10 atoms): 56 s on 8 vCPUs (AMD EPYC).", "rev-vdW-DF2 single points on 4 structures in our DFT code, with a search for lower electronic states (181 atoms): 299 s on 16 vCPUs (AMD EPYC).", "RPBE single points on 4 structures in our DFT code, with a search for lower electronic states (181 atoms): 202 s on 16 vCPUs (Intel Xeon).", "HSE06-D3(BJ) single points on 4 structures in our DFT code, with a search for lower electronic states (181 atoms): 61 s on one H200.", "ωB97M-V single points on 4 structures in our DFT code, with a search for lower electronic states (181 atoms): 116 s on one H200.", "r²SCAN+rVV10 force constants by finite differences in our DFT code, 6 runs (37 to 181 atoms): 328 to 797 s each on 16 vCPUs (AMD EPYC).", "r²SCAN+rVV10 force constants by finite differences in our DFT code (10 atoms): 82 s on 8 vCPUs (AMD EPYC)."]}